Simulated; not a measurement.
{"formula": "GdOF", "space_group": "P4/nmm", "property": "effective masses", "method": {"name": "r²SCAN without spin–orbit coupling or phonons, as the bare bands' conductivity masses, averaged over each edge's carriers at 300 K", "program": "The DFT code and BoltzTraP2 26.3.1"}, "notes": ["A carrier's mass is the harmonic mean over directions.", "The distance to the next band is the least at one k-point, among the states within 0.1 eV of the edge.", "Spin–orbit coupling on its heavy atoms can change the masses markedly.", "The moments are held in their order, which a real crystal may have lost at 300 K. Another order, even of nearly the same energy, can halve or double a heavy mass.", "Coordinates of k are in the reciprocal axes of the conventional cell.", "The remaining notes are on the crystal's structure and ground state.", "The gap in r²SCAN is typically 20 to 30% too narrow, by our tests.", "r²SCAN can choose the wrong magnetic order, or give one to a crystal that really has none."], "caution": "Some of these results are doubtful; see the notes after them.", "structure": {"origin_choice": 2, "cell": {"a": 3.894, "c": 5.553}, "sites": [["Gd", "2c", 0.25, 0.25, 0.2129], ["O", "2a", 0.75, 0.25, 0], ["F", "2b", 0.75, 0.25, 0.5]], "relaxed_in": "r²SCAN", "starting_structure": "a calculated one from the Alexandria database"}, "values": {"electron_mass_mₑ": 5.6, "electron_masses_by_direction_mₑ": {"in the ab plane": 6.1, "along c": 4.8}, "electron_density_of_states_mass_mₑ": 5.3, "effective_density_of_conduction_states_at_300_K_per_cm3": 3.1e+20, "conduction_bottom_at": "A", "distance_to_the_next_conduction_band_of_its_spin_eV": 0.13, "hole_mass_mₑ": 2.4, "hole_masses_by_direction_mₑ": {"in the ab plane": 1.6, "along c": 34}, "hole_density_of_states_mass_mₑ": 12, "effective_density_of_valence_states_at_300_K_per_cm3": 9.9e+20, "valence_top_at": "near k = (0.24, 0.24, 0.48)", "distance_to_the_next_valence_band_of_its_spin_eV": 0.1}, "ground_state": {"method": "r²SCAN", "program": "dft", "energy_above_hull_meV_per_atom": 9, "magnetic_order": "antiferromagnetic"}, "notes_on_the_results": {"notes": ["HSE06 puts the conduction bottom at Γ, so the electrons' masses may differ from these.", "The conduction bottom may be gadolinium's empty 4f level, as it chiefly was in 13 of the 29 crystals with Gd and a gap over 4 eV whose edges we analysed. The electrons' masses then depend strongly on where that level falls, and in one repeat a second code's was nearly three times as heavy.", "The remaining notes are on the crystal's structure and ground state.", "The crystal lies 9 meV per atom above another structure of this formula, one from the Materials Project in space group R-3m."], "on_the_method": {"known_error": "We have no test on magnets or on bands as narrow as its electrons', whose masses depend strongly on the functional, and whose real carriers often hop as small polarons."}}, "run_times": {"this_property": ["r²SCAN single point with band energies, 2 runs (6 atoms, 490 k-points, spin-polarised): 15 s (bands at 1 k-point) and 20 s (bands at 75 k-points) on 4 vCPUs (Intel Xeon).", "r²SCAN single point with band energies, 4 runs (6 atoms, 490 k-points, spin-polarised): from 15 s (bands at 253 k-points) to 21 s (bands at 320 k-points) on 16 vCPUs (Intel Xeon), summing to 70 s.", "BoltzTraP2, band interpolation and Boltzmann transport (6 atoms, 18 bands, 572 irreducible k-points): 17 s on 4 vCPUs (AMD EPYC).", "Together these used 22 vCPU-minutes."]}}